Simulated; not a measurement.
{"formula": "Tl2InPaTe4", "space_group": "P2/m", "property": "relaxed structure and formation energy", "method": {"name": "r²SCAN+rVV10", "program": "dft", "known_error": "On compounds of Pa to Cm in our tests, with or without rVV10, it missed over 50 measured formation enthalpies by 0.07 to 0.08 eV per atom and 147 volumes by 2.2% on average. Its competing phases and elements may have used any of our builds. Put on one zero, their energies agreed within 0.13 meV per atom in nine of ten, but about one magnetic run in fifty ended in another state."}, "notes": ["A learned potential took the relaxation's first steps, and DFT finished it. No distortion of lower symmetry was looked for, except any that an order of spins or orbitals brings, so the crystal may be unstable against one.", "The values with spin–orbit coupling rest on a further run, with no atom moved and the spins started along c. All the others leave it out. With Pa to Cm we haven't tested the coupling's effect on the formation energy against measurement, and it can differ much between functionals and between programs.", "The hull is built from a list of measured and predicted phases of these elements, in the same method. Most of those were relaxed by a learned potential and then loosely by DFT, which in a few left the potential's cell as it was.", "In our tests the cohesive energies of Th to Cm missed by up to 1 eV per atom.", "Without spin–orbit coupling, which lowers free atoms of Tl, Pb, Bi and Po, the cohesive energy is too high.", "The states at the Fermi level are averaged over about 0.1 eV.", "A label such as Tl1 counts that element's sites, in the structure's order.", "The formation energy is relative to hcp Tl, fcc In, tetragonal Pa and trigonal Te.", "Our list of phases has no other structure of this formula, so none was compared.", "Few compounds of Pa have been made, so a missing competing phase is likelier than usual.", "A partly filled 5f shell has several states in r²SCAN, and a calculation can end in one that is up to 0.1 eV per atom above the lowest, with another gap and another ranking of the magnetic orders. In our tests, r²SCAN's volumes for metals with moments on uranium, plutonium or americium ran from 6% too small to 15% too large.", "Protactinium has no stable isotope, so this crystal is radioactive.", "DFT can miss strong correlation in the 5f bands of protactinium, so the real states at the Fermi level may be quite different.", "r²SCAN+rVV10 can give a metal moments that are too large, or that the real one lacks, and can choose the wrong order."], "caution": "Some of these results are doubtful; see the notes after them.", "structure": {"cell": {"a": 7.972, "b": 4.304, "c": 8.344, "beta": 106.86}, "sites": [["Tl", "1a", 0, 0, 0], ["Tl", "1e", 0.5, 0.5, 0], ["In", "1f", 0, 0.5, 0.5], ["Pa", "1g", 0.5, 0, 0.5], ["Te", "2m", 0.2474, 0, 0.7144], ["Te", "2n", 0.2675, 0.5, 0.2805]], "relaxed_in": "r²SCAN+rVV10", "before_relaxation": {"source": "a calculated one from the Alexandria database", "space_group": "P2/m", "cell": {"a": 8.193, "b": 4.5, "c": 8.278, "beta": 107.43}, "sites": [["Tl", "1a", 0, 0, 0], ["Tl", "1e", 0.5, 0.5, 0], ["In", "1f", 0, 0.5, 0.5], ["Pa", "1g", 0.5, 0, 0.5], ["Te", "2m", 0.2672, 0, 0.7146], ["Te", "2n", 0.2791, 0.5, 0.2885]]}}, "values": {"formation_energy_eV_per_atom": -0.611, "energy_above_hull_meV_per_atom": 49, "cohesive_energy_eV_per_atom": 3.64, "band_gap_eV": 0.0, "states_at_fermi_level_per_eV_per_atom": 0.35, "unenhanced_sommerfeld_coefficient_mJ_per_K2_per_mol_of_atoms": 0.81, "density_g_per_cm3": 7.67, "volume_Å3_per_atom": 34.25, "magnetic_order": "antiferromagnetic", "kind_of_order_is_decided_in_this_method": false, "net_moment_μB_per_formula_unit": 0.0, "formation_energy_with_spin_orbit_eV_per_atom": -0.584, "band_gap_with_spin_orbit_eV": 0.0, "states_at_fermi_level_with_spin_orbit_per_eV_per_atom": 0.37, "dimensions_of_bonding": 3, "is_polar": false, "nearest_neighbours_Å": {"Pa–Te": 3.06, "In–Te": 3.11, "Tl–Te": 3.38}, "neighbours": {"Tl1": "6 Te (4 at 3.43 and 2 at 3.51 Å) [TlTe₆ octahedron, angles 78 to 102°]", "Tl2": "6 Te (2 at 3.38 and 4 at 3.40 Å) [TlTe₆ octahedron, angles 78 to 102°]", "In": "6 Te (4 at 3.11 and 2 at 3.19 Å) [InTe₆ octahedron, angles 85 to 95°]", "Pa": "6 Te (2 at 3.06 and 4 at 3.07 Å) [PaTe₆ octahedron]", "Te1": "1 Pa at 3.06 Å, 2 In at 3.11 Å and 3 Tl (2 at 3.40 and 1 at 3.51 Å)", "Te2": "2 Pa at 3.07 Å, 1 In at 3.19 Å and 3 Tl (1 at 3.38 and 2 at 3.43 Å)"}, "lowest_mixture_of_other_formulas": [{"formula": "Tl2PaTe3", "space_group": "C2/m", "share_of_atoms": 0.75, "formation_energy_eV_per_atom": -0.734, "structure_is_from": "Alexandria"}, {"formula": "InTe", "space_group": "R3m", "share_of_atoms": 0.25, "formation_energy_eV_per_atom": -0.439, "structure_is_by_analogy": true}], "energy_above_that_mixture_meV_per_atom": 49}, "notes_on_the_results": {"notes": ["Through its 6 Te, Tl1 shares edges with 6 Tl, 4 In and 2 Pa, and corners with 6 Pa. Through its 6 Te, Tl2 shares edges with 6 Tl, 2 In and 4 Pa, and corners with 6 In. Through its 6 Te, In shares edges with 6 Tl, 2 In and 4 Pa, and corners with 6 Tl. Through its 6 Te, Pa shares edges with 6 Tl, 4 In and 2 Pa, and corners with 6 Tl.", "The moments on protactinium are the spins alone, without the orbital moment, which opposes the spin and is usually as large or larger. The real moments on protactinium, and their order, may be quite different, and in many such metals they vanish.", "The magnetic order is undecided, since the lowest states are too close to rank with confidence."]}, "run_times": {"relaxation_and_ground_state": ["The learned potential PET-MAD, first guess at the structure, which DFT may not use (8 atoms): 16 s on 4 vCPUs (AMD EPYC).", "r²SCAN+rVV10 single point, 2 runs (8 atoms): 16 s (36 k-points, spin-polarised) and 21 s (120 k-points, light settings) on 4 vCPUs (Intel Xeon).", "r²SCAN+rVV10 single point, 15 runs (spin-polarised, light settings): from 9 s (8 atoms, 120 k-points) to 35 s (32 atoms, 32 k-points) on 16 vCPUs, summing to 3.8 min.", "r²SCAN+rVV10 relaxation, 4 runs (spin-polarised): from 31 s (8 atoms, 140 k-points, 6 steps) to 68 s (16 atoms, 168 k-points, 5 steps) on 16 vCPUs (Intel Xeon), summing to 3.6 min.", "r²SCAN+rVV10 single point with band energies (16 atoms, 168 k-points, bands at 141 k-points, spin-polarised): 67 s on 16 vCPUs (Intel Xeon).", "r²SCAN+rVV10 single point with density of states (16 atoms, 40 k-points, 320-point k-mesh for the density of states, spin-polarised): 50 s on 16 vCPUs (Intel Xeon).", "r²SCAN+rVV10+SOC single point with density of states (16 atoms, 40 k-points, 320-point k-mesh for the density of states): 1.8 min on 16 vCPUs (Intel Xeon).", "Together these used 3.0 vCPU-hours."]}}